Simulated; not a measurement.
{"material": "amorphous SiO₂/largely crystalline HfO₂ with an oxide layer of Dy, at 3.6×10¹⁴ cations/cm²", "family": "thinner and thicker dipole layers between amorphous silica and largely crystalline hafnia", "design": {"dopant": "Dy", "codopant": null, "share": 50, "cations": 4}, "added_cations_1e14_per_cm2": {"Dy": 3.63}, "method": "Learned potentials made this structure. NEP89 quenched the two films, and PET-MAD relaxed them, and then, with every mass set to 25 u, melted the middle of the stack at 5000 K, held it at 3200 K for 4.5 ps, cooled it to 1400 K in 9 ps and then to 100 K, and relaxed it. r²SCAN in our DFT code at 500 eV (PAW, Γ point, dipole correction) then relaxed it for up to 12 steps, towards 0.12 eV/Å. Atoms tagged 0 stayed where the potentials put them, and those tagged 2 moved as one body. The undoped stacks' and crystalline oxides' values were calculated beforehand in our DFT code, with the same PAW files. A threshold shift is the vacuum step of a blank, which is the same stack with a layer of HfO₂, less this stack's. The learned potential is poor for open 4f shells, so it melted Y in place of Dy, and only the DFT relaxation tells the two apart. There Dy is trivalent, with its 4f electrons held in the core, so their levels are left out of the gap. The blank's layer has as many cations as this one. What HSE06 adds to the blank is taken from a blank with eight. No cell was tested for whether bonds still join the silica to the hafnia.", "check_against_measurements": "At this dose the method failed its check. With La, Al and Y, mean shifts from the blank were 0.165 V off, where predicting no shift gives 0.166, though the three came out in the measured order. From the stack with no layer, which wasn't the check's zero, they were 0.05 V off. The measured values were interpolated or scaled from other doses, and the other elements and quantities are unchecked at this one. Measured with Dy alone, in other stacks: about −0.25 V from a 1 nm cap, of which an unknown share reached the interface (Van Elshocht et al., Journal of Vacuum Science and Technology B 27, 209, 2009).", "limits": "There is no silicon channel, gate metal or fixed charge, and the layer was put at the interface by hand. The potentials have no explicit long-range electrostatics. PET-MAD's energies favour large dipoles more than r²SCAN's do, so it probably exaggerates differences between layers. The slab's free faces can set its gap. The melt's height is fixed by an assumed volume for each oxide, which the added thickness mostly repeats.", "note": "This is one small glass. Its step scatters from glass to glass by 0.6 to 1.2 V, depending on the layer, so only the mean of many is a prediction. A state's shares are as our DFT code divides it among the atoms, and another division would give other shares.", "caution": "Some of these results are doubtful; see the notes after them.", "zero_of_the_shifts": "The blank only adds HfO₂ to HfO₂, which should shift nothing, yet its vacuum step lies 0.21 ± 0.05 V from that of the stack with no layer, for an unknown cause. So the zero of these shifts is unsure by about that much, and those from the blank were mostly more negative than the measured ones. This layer's mean shift is negative from the blank and positive from the stack with no layer, so the calculation doesn't show which way it moves a threshold.", "threshold_shift_of_all_cells_V": {"mean": -0.096, "standard_error": 0.072, "cells": 127, "mean_from_the_stack_with_no_layer": 0.116}, "r2SCAN": {"vacuum_step_hafnia_less_silica_eV": -3.537, "slab_gap_eV": 2.727, "highest_filled_state_shares": {"Si": 0.04, "O": 0.95, "Hf": 0.0, "Dy": 0.01}, "lowest_empty_state_shares": {"Si": 0.0, "O": 0.43, "Hf": 0.57, "Dy": 0.0}, "threshold_shift_V": 1.13, "largest_force_left_eV_per_angstrom": 0.12, "dopants": {"Dy": {"effective_coordination_number": 4.52, "oxygen_bond_angstrom": 2.214, "share_of_its_oxygens_on_Si": 0.84, "share_of_its_oxygens_on_Hf": 0.53}}, "Si_O_Si_bridges": 38, "oxygens_on_one_Si": 20, "O_O_bonds": 0}, "structure_from_the_learned_potentials": {"cell_angstrom": [10.5, 10.5, 28.0], "elements": "Si O O O O O Si O O O O O Si Si O Si O O O Si O O O Si O Si Si Si O O Si Si O Si Si Si O O O Si Si O Si O O Si O O O O O Si O Si O O O O Si O Si O Si O O O O O O O O O O O O O O O Hf Hf O O O O O Hf Hf Hf Hf O O O O O O O Hf O Hf Hf O Hf O Hf Hf O O O O O Hf O O O O O O Hf O O O Hf O O Hf Hf O Hf O O Hf O Hf Hf O Hf O O O O O O Hf Hf O Dy O Dy O Dy O O O Dy", "tags": "1101111100111111100001001000011101100010000010000010101010100010111001111112221212212121112122112122222122211121121221121211111222122122111222111111111111", "positions_angstrom": [[9.867, 2.588, 11.584], [0.984, 4.875, 13.56], [5.498, 1.942, 7.841], [5.374, 7.908, 11.976], [8.464, 1.973, 12.21], [3.656, 8.105, 9.931], [2.601, 6.911, 9.498], [8.804, 6.997, 16.872], [8.62, 5.064, 6.741], [3.021, 6.167, 8.047], [3.637, 0.929, 12.784], [9.611, 4.142, 11.146], [5.03, 8.686, 10.613], [7.653, 1.831, 13.587], [5.286, 2.602, 11.631], [8.398, 6.917, 15.235], [7.026, 4.602, 11.37], [2.45, 4.68, 5.838], [6.457, 4.384, 8.07], [3.416, 8.642, 6.302], [3.221, 0.674, 7.481], [8.28, 5.69, 9.288], [1.993, 8.897, 7.098], [6.089, 3.212, 7.019], [9.676, 7.126, 14.317], [8.752, 9.887, 7.363], [2.376, 6.126, 6.532], [6.188, 8.374, 7.853], [5.011, 3.895, 6.015], [3.66, 1.623, 9.958], [1.527, 4.523, 14.974], [4.421, 1.224, 11.361], [9.232, 0.253, 6.064], [8.42, 5.296, 10.856], [0.198, 8.409, 14.246], [0.744, 7.982, 7.625], [3.233, 3.182, 7.834], [9.786, 8.64, 7.536], [1.129, 7.625, 9.161], [7.53, 5.58, 7.857], [8.826, 3.444, 6.642], [0.48, 1.343, 7.681], [0.002, 1.269, 6.122], [3.533, 9.895, 5.272], [2.309, 5.947, 10.715], [3.462, 3.5, 6.234], [7.404, 2.807, 6.171], [4.726, 8.61, 7.235], [8.807, 0.345, 8.682], [3.287, 2.171, 5.328], [5.105, 4.982, 13.203], [3.953, 1.818, 8.383], [0.467, 2.253, 12.677], [2.821, 0.724, 5.875], [1.648, 2.889, 15.356], [9.991, 2.781, 5.715], [6.919, 0.396, 13.74], [9.069, 2.975, 8.184], [5.971, 3.908, 12.348], [6.768, 6.92, 7.435], [9.789, 1.638, 8.742], [0.836, 6.633, 6.694], [3.781, 0.403, 14.35], [7.237, 9.408, 7.189], [5.073, 10.3, 10.957], [10.283, 1.806, 10.238], [1.026, 8.258, 12.921], [3.229, 7.18, 5.621], [1.272, 0.677, 5.361], [8.983, 6.541, 11.636], [6.662, 3.118, 13.684], [6.164, 8.504, 9.455], [0.97, 5.69, 18.757], [8.931, 5.45, 19.028], [9.33, 1.864, 18.987], [10.124, 5.358, 22.679], [2.066, 5.364, 22.718], [7.634, 3.616, 20.91], [2.787, 1.836, 16.901], [0.918, 0.109, 22.299], [9.067, 0.203, 16.97], [10.161, 3.608, 20.722], [2.068, 8.858, 22.718], [7.319, 8.148, 14.944], [4.868, 5.37, 22.66], [10.213, 10.442, 18.58], [3.499, 8.863, 21.184], [10.396, 3.868, 18.613], [2.491, 5.266, 17.404], [3.776, 5.288, 19.076], [4.87, 1.87, 22.662], [3.215, 7.322, 17.451], [10.16, 7.11, 20.722], [4.909, 7.115, 20.702], [1.281, 0.526, 17.464], [6.491, 3.467, 16.873], [8.752, 5.366, 21.206], [3.05, 5.149, 15.307], [8.751, 1.866, 21.206], [0.919, 7.111, 22.301], [7.637, 7.118, 20.911], [6.159, 0.118, 22.294], [4.868, 8.867, 22.658], [2.272, 9.117, 16.871], [0.92, 3.61, 22.301], [2.38, 0.11, 20.9], [4.908, 3.613, 20.705], [6.561, 1.907, 18.887], [6.582, 0.384, 16.767], [6.333, 5.278, 18.878], [6.161, 3.617, 22.293], [2.291, 0.246, 15.114], [5.544, 8.78, 18.724], [7.308, 5.368, 22.723], [3.916, 1.838, 18.951], [2.383, 3.613, 20.903], [10.124, 8.866, 22.678], [7.829, 10.098, 15.306], [8.573, 1.753, 14.979], [2.07, 1.859, 22.718], [8.994, 8.851, 19.114], [6.161, 7.118, 22.29], [5.709, 6.254, 16.642], [1.627, 3.214, 18.033], [5.041, 6.897, 18.415], [7.573, 5.226, 17.246], [9.747, 9.759, 14.446], [3.5, 1.863, 21.186], [7.311, 1.869, 22.728], [7.633, 0.119, 20.912], [5.213, 3.537, 18.663], [7.308, 8.869, 22.724], [3.499, 5.365, 21.186], [5.349, 0.214, 18.477], [2.38, 7.113, 20.899], [8.751, 8.869, 21.204], [0.957, 8.694, 18.386], [3.907, 3.653, 17.111], [3.784, 10.434, 17.294], [4.907, 0.116, 20.705], [10.128, 1.86, 22.674], [10.159, 0.106, 20.719], [10.062, 7.171, 18.572], [7.924, 1.938, 17.357], [0.771, 5.157, 16.292], [0.378, 1.296, 14.481], [7.671, 5.502, 15.165], [5.268, 7.48, 13.948], [9.002, 3.673, 17.168], [5.011, 3.925, 15.184], [4.448, 9.429, 14.525], [1.079, 8.286, 15.604], [4.279, 1.738, 15.241], [0.612, 6.29, 12.01]]}, "structure_after_r2SCAN": {"cell_angstrom": [10.5, 10.5, 28.0], "elements": "Si O O O O O Si O O O O O Si Si O Si O O O Si O O O Si O Si Si Si O O Si Si O Si Si Si O O O Si Si O Si O O Si O O O O O Si O Si O O O O Si O Si O Si O O O O O O O O O O O O O O O Hf Hf O O O O O Hf Hf Hf Hf O O O O O O O Hf O Hf Hf O Hf O Hf Hf O O O O O Hf O O O O O O Hf O O O Hf O O Hf Hf O Hf O O Hf O Hf Hf O Hf O O O O O O Hf Hf O Dy O Dy O Dy O O O Dy", "tags": "1101111100111111100001001000011101100010000010000010101010100010111001111112221212212121112122112122222122211121121221121211111222122122111222111111111111", "positions_angstrom": [[9.998, 2.675, 11.504], [1.014, 4.957, 13.523], [5.498, 1.942, 7.841], [5.38, 7.932, 11.946], [8.596, 2.067, 12.126], [3.658, 8.124, 9.909], [2.62, 6.912, 9.481], [9.0, 7.052, 16.66], [8.62, 5.064, 6.741], [3.021, 6.167, 8.047], [3.713, 0.933, 12.73], [9.728, 4.222, 11.065], [5.035, 8.693, 10.571], [7.776, 1.897, 13.475], [5.358, 2.588, 11.576], [8.604, 6.967, 15.017], [7.107, 4.548, 11.234], [2.45, 4.68, 5.838], [6.457, 4.384, 8.07], [3.416, 8.642, 6.302], [3.221, 0.674, 7.481], [8.335, 5.739, 9.25], [1.993, 8.897, 7.098], [6.089, 3.212, 7.019], [9.9, 7.213, 14.151], [8.752, 9.887, 7.363], [2.376, 6.126, 6.532], [6.188, 8.374, 7.853], [5.011, 3.895, 6.015], [3.656, 1.634, 9.957], [1.647, 4.59, 14.89], [4.474, 1.227, 11.298], [9.232, 0.253, 6.064], [8.476, 5.326, 10.797], [0.422, 8.49, 14.025], [0.744, 7.982, 7.625], [3.233, 3.182, 7.834], [9.786, 8.64, 7.536], [1.132, 7.61, 9.168], [7.53, 5.58, 7.857], [8.826, 3.444, 6.642], [0.48, 1.343, 7.681], [0.002, 1.269, 6.122], [3.533, 9.895, 5.272], [2.364, 5.937, 10.7], [3.462, 3.5, 6.234], [7.404, 2.807, 6.171], [4.726, 8.61, 7.235], [8.807, 0.345, 8.682], [3.287, 2.171, 5.328], [5.216, 5.025, 13.075], [3.953, 1.818, 8.383], [0.603, 2.364, 12.604], [2.821, 0.724, 5.875], [1.824, 2.959, 15.255], [9.991, 2.781, 5.715], [7.064, 0.449, 13.608], [9.069, 2.975, 8.184], [6.046, 3.916, 12.224], [6.768, 6.92, 7.435], [9.789, 1.638, 8.742], [0.836, 6.633, 6.694], [3.946, 0.448, 14.27], [7.237, 9.408, 7.189], [5.117, 10.304, 10.904], [10.368, 1.821, 10.206], [1.17, 8.324, 12.659], [3.229, 7.18, 5.621], [1.272, 0.677, 5.361], [8.956, 6.55, 11.657], [6.768, 3.165, 13.581], [6.188, 8.482, 9.455], [1.255, 5.733, 18.651], [9.201, 5.479, 18.788], [9.583, 1.891, 18.773], [10.42, 5.395, 22.458], [2.363, 5.401, 22.498], [7.932, 3.653, 20.69], [3.017, 1.887, 16.779], [1.215, 0.145, 22.078], [9.33, 0.226, 16.742], [10.458, 3.645, 20.501], [2.365, 8.894, 22.498], [7.49, 8.167, 14.743], [5.165, 5.407, 22.439], [10.454, 10.466, 18.359], [3.796, 8.9, 20.963], [10.667, 3.926, 18.371], [2.75, 5.35, 17.269], [4.08, 5.343, 18.88], [5.167, 1.906, 22.441], [3.481, 7.379, 17.276], [10.457, 7.147, 20.502], [5.206, 7.152, 20.481], [1.542, 0.57, 17.349], [6.733, 3.484, 16.669], [9.048, 5.403, 20.986], [3.167, 5.233, 15.185], [9.048, 1.903, 20.985], [1.216, 7.148, 22.08], [7.934, 7.155, 20.69], [6.456, 0.155, 22.073], [5.165, 8.904, 22.437], [2.534, 9.176, 16.63], [1.217, 3.646, 22.08], [2.677, 0.147, 20.68], [5.205, 3.65, 20.485], [6.822, 1.937, 18.683], [6.835, 0.372, 16.591], [6.622, 5.333, 18.63], [6.458, 3.654, 22.072], [2.464, 0.341, 15.045], [5.863, 8.795, 18.493], [7.605, 5.404, 22.502], [4.195, 1.892, 18.759], [2.68, 3.65, 20.683], [10.421, 8.903, 22.457], [8.038, 10.103, 15.099], [8.718, 1.806, 14.848], [2.367, 1.896, 22.497], [9.26, 8.858, 18.907], [6.458, 7.154, 22.07], [5.866, 6.193, 16.362], [1.903, 3.236, 17.924], [5.33, 6.93, 18.165], [7.858, 5.216, 17.002], [9.959, 9.828, 14.257], [3.797, 1.899, 20.966], [7.608, 1.906, 22.508], [7.93, 0.156, 20.691], [5.491, 3.573, 18.447], [7.605, 8.906, 22.503], [3.796, 5.402, 20.965], [5.628, 0.229, 18.271], [2.677, 7.15, 20.678], [9.048, 8.905, 20.984], [1.186, 8.707, 18.106], [4.133, 3.721, 16.955], [4.022, 10.462, 17.177], [5.204, 0.153, 20.484], [10.425, 1.896, 22.454], [10.456, 0.143, 20.498], [10.33, 7.196, 18.336], [8.176, 1.95, 17.144], [0.925, 5.167, 16.276], [0.54, 1.381, 14.379], [7.934, 5.523, 14.951], [5.362, 7.477, 13.894], [9.251, 3.674, 16.938], [5.2, 4.028, 15.054], [4.537, 9.444, 14.52], [1.374, 8.345, 15.334], [4.485, 1.785, 15.129], [0.633, 6.317, 11.904]]}, "notes_on_the_results": {"known_limit": "Where our DFT code holds a lanthanide's 4f shell in the core, it uses pslibrary's PAW files with an added f projector. That projector was set by agreement with VASP, so a repeat in VASP isn't wholly independent. "}, "run_times": ["melt and quench of 2 cells with the learned potential PET-MAD, 64 runs (154 atoms): 2,453 to 8,651 s each on 4 vCPUs (AMD EPYC, Intel Xeon).", "r²SCAN relaxation in our DFT code, 128 runs (154 atoms): 119 to 1,497 s each on 16 vCPUs (AMD EPYC, Intel Xeon).", "HSE06 single point in our DFT code, 4 runs (154 atoms): 420 to 805 s each on 16 vCPUs (AMD EPYC, Intel Xeon)."]}